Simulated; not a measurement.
{"formula": "C8H9NO5S", "space_group": "P-1", "property": "electric field gradients and quadrupole couplings", "method": {"name": "r²SCAN+rVV10", "program": "dft", "known_error": "In our tests on 74 crystals, 83 quadrupole couplings of various elements lay typically 10% from the measured ones, and within 25% four times in five, though small ones can be far off."}, "notes": ["The gradients are for atoms at rest. Vzz is the tensor's principal value of largest size. A coupling is the size of eQVzz/h, for the isotope's tabulated quadrupole moment Q (Stone, IAEA, INDC(NDS)-0833, 2021). A site's number counts its element's sites in the structure's order.", "Our tests had no ²H, and no ¹⁴N in a molecule. Where water or a CH₃, NH₃ or NH₄ group turns, a measured coupling is an average, and can be far smaller.", "The remaining notes are on the crystal's structure and ground state.", "In a crystal of molecules, the gap in r²SCAN+rVV10 was typically 35 to 45% narrower than by G₀W₀ in our tests."], "caution": "Some of these results are doubtful; see the notes after them.", "values": {"sites": {"C1": {"Vzz_1e21_V_per_m2": 4.27, "asymmetry": 0.13}, "C2": {"Vzz_1e21_V_per_m2": 3.44, "asymmetry": 0.79}, "C3": {"Vzz_1e21_V_per_m2": 1.61, "asymmetry": 0.56}, "C4": {"Vzz_1e21_V_per_m2": 2.16, "asymmetry": 0.8}, "C5": {"Vzz_1e21_V_per_m2": 2.67, "asymmetry": 0.02}, "C6": {"Vzz_1e21_V_per_m2": 2.37, "asymmetry": 0.65}, "C7": {"Vzz_1e21_V_per_m2": 4.0, "asymmetry": 0.58}, "C8": {"Vzz_1e21_V_per_m2": 3.35, "asymmetry": 0.78}, "H1": {"Vzz_1e21_V_per_m2": 2.74, "asymmetry": 0.02, "isotope": "2H", "quadrupole_coupling_size_MHz": 0.189, "highest_NQR_line_MHz": 0.143}, "H2": {"Vzz_1e21_V_per_m2": 2.85, "asymmetry": 0.03, "isotope": "2H", "quadrupole_coupling_size_MHz": 0.197, "highest_NQR_line_MHz": 0.149}, "H3": {"Vzz_1e21_V_per_m2": 1.04, "asymmetry": 0.39, "isotope": "2H", "quadrupole_coupling_size_MHz": 0.072, "highest_NQR_line_MHz": 0.061}, "H4": {"Vzz_1e21_V_per_m2": 2.74, "asymmetry": 0.06, "isotope": "2H", "quadrupole_coupling_size_MHz": 0.19, "highest_NQR_line_MHz": 0.145}, "H5": {"Vzz_1e21_V_per_m2": 2.67, "asymmetry": 0.05, "isotope": "2H", "quadrupole_coupling_size_MHz": 0.185, "highest_NQR_line_MHz": 0.141}, "H6": {"Vzz_1e21_V_per_m2": 2.87, "asymmetry": 0.06, "isotope": "2H", "quadrupole_coupling_size_MHz": 0.199, "highest_NQR_line_MHz": 0.152}, "H7": {"Vzz_1e21_V_per_m2": 1.86, "asymmetry": 0.21, "isotope": "2H", "quadrupole_coupling_size_MHz": 0.128, "highest_NQR_line_MHz": 0.103}, "H8": {"Vzz_1e21_V_per_m2": 3.29, "asymmetry": 0.12, "isotope": "2H", "quadrupole_coupling_size_MHz": 0.228, "highest_NQR_line_MHz": 0.178}, "H9": {"Vzz_1e21_V_per_m2": 3.56, "asymmetry": 0.11, "isotope": "2H", "quadrupole_coupling_size_MHz": 0.246, "highest_NQR_line_MHz": 0.191}, "O1": {"Vzz_1e21_V_per_m2": 11.0, "asymmetry": 0.08, "isotope": "17O", "quadrupole_coupling_size_MHz": 6.83, "highest_NQR_line_MHz": 2.05}, "O2": {"Vzz_1e21_V_per_m2": 12.3, "asymmetry": 0.19, "isotope": "17O", "quadrupole_coupling_size_MHz": 7.61, "highest_NQR_line_MHz": 2.27}, "O3": {"Vzz_1e21_V_per_m2": -12.9, "asymmetry": 0.35, "isotope": "17O", "quadrupole_coupling_size_MHz": 8.01, "highest_NQR_line_MHz": 2.35}, "O4": {"Vzz_1e21_V_per_m2": -13.9, "asymmetry": 0.15, "isotope": "17O", "quadrupole_coupling_size_MHz": 8.62, "highest_NQR_line_MHz": 2.57}, "O5": {"Vzz_1e21_V_per_m2": -12.7, "asymmetry": 0.81, "isotope": "17O", "quadrupole_coupling_size_MHz": 7.85, "highest_NQR_line_MHz": 2.14}, "N": {"Vzz_1e21_V_per_m2": -6.95, "asymmetry": 0.17, "Vzz_axis": "at 58° to its shortest bond (to C)", "isotope": "14N", "quadrupole_coupling_size_MHz": 3.44, "highest_NQR_line_MHz": 2.72}, "S": {"Vzz_1e21_V_per_m2": -23.1, "asymmetry": 0.87, "isotope": "33S", "quadrupole_coupling_size_MHz": 38.7, "highest_NQR_line_MHz": 21.7}}}, "structure": {"cell": {"a": 6.933, "b": 7.14, "c": 10.665, "alpha": 78.75, "beta": 72.75, "gamma": 63.72}, "sites": [["C", "2i", 0.0448, 0.2459, 0.3658], ["C", "2i", 0.1317, 0.4086, 0.1535], ["C", "2i", 0.121, 0.5614, 0.5934], ["C", "2i", 0.144, 0.3838, 0.6833], ["C", "2i", 0.1747, 0.2295, 0.2381], ["C", "2i", 0.196, 0.9769, 0.7586], ["C", "2i", 0.2478, 0.9294, 0.8916], ["C", "2i", 0.271, 0.5424, 0.4605], ["H", "2i", 0.017, 0.0577, 0.7702], ["H", "2i", 0.0704, 0.1088, 0.4345], ["H", "2i", 0.1069, 0.227, 0.9033], ["H", "2i", 0.2208, 0.4051, 0.0508], ["H", "2i", 0.2591, 0.8308, 0.713], ["H", "2i", 0.3024, 0.0808, 0.2039], ["H", "2i", 0.3339, 0.6863, 0.2932], ["H", "2i", 0.42, 0.7041, 0.0832], ["H", "2i", 0.4468, 0.5074, 0.8522], ["O", "2i", 0.1867, 0.0866, 0.9601], ["O", "2i", 0.2223, 0.7169, 0.3831], ["O", "2i", 0.3415, 0.7474, 0.935], ["O", "2i", 0.4281, 0.3774, 0.427], ["O", "2i", 0.4906, 0.643, 0.1578], ["N", "2i", 0.0219, 0.404, 0.8078], ["S", "2i", 0.3248, 0.1304, 0.6363]], "relaxed_in": "r²SCAN+rVV10", "starting_structure": "a measured one from the Crystallography Open Database"}, "ground_state": {"method": "r²SCAN+rVV10", "program": "dft", "energy_above_hull_meV_per_atom": 174, "magnetic_order": "none"}, "notes_on_the_results": {"notes": ["By Löwdin's projections, N's p orbital along the axis of Vzz holds 1.51 electrons, and the two across it 1.20 each on average. These counts move charge from anions to cations, so they compare only between sites with like neighbours, and to about 0.03 electron. In our tests such counts followed large changes of a gradient, but not always those of about 10%.", "Where the asymmetry is near 1, Vzz's sign and axis say little.", "The remaining notes are on the crystal's structure and ground state.", "Its volume ends 8% smaller than in the measured structure from which it began. The calculation leaves out thermal and zero-point expansion."]}, "run_times": {"this_property": ["r²SCAN+rVV10 single point with electric field gradients (48 atoms, 90 k-points): 21 s on 16 vCPUs (AMD EPYC).", "r²SCAN+rVV10 single point (48 atoms, 90 k-points): 29 s on 16 vCPUs (AMD EPYC).", "Together these used 13 vCPU-minutes."]}}